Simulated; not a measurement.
{"formula": "SrIr2Zn", "space_group": "R-3m", "property": "Mössbauer parameters", "of": {"nucleus": "193Ir"}, "method": {"name": "r²SCAN", "program": "dft", "known_error": "These runs use the DFT code's usual PAW data, as the ground state did."}, "notes": ["The hyperfine field rests on the calculated magnetic order, leaves out its orbital and dipolar parts, which can be as large, and isn't given as a value. It has hardly been tested at this nucleus, and may be several times off.", "Spin–orbit coupling is left out, which can move the gradients at and beside Ir. In our tests it moved some heavy elements' by next to nothing, and Bi's in Bi₂Se₃ by over half.", "The gradients are those of the magnetic state, whose order, uneven filling of the orbitals or slight distortion can give a site a gradient or an asymmetry that the structure's symmetry forbids."], "caution": "The crystal's structure or ground state is in some doubt; see the notes after the results.", "structure": {"cell": {"a": 4.414, "c": 16.207}, "sites": [["Sr", "3a", 0, 0, 0], ["Ir", "6c", 0, 0, 0.1778], ["Zn", "3b", 0, 0, 0.5]], "relaxed_in": "r²SCAN", "starting_structure": "a calculated one from the Alexandria database"}, "values": {"sites": {"Ir": {"isomer_shift_mm_per_s": 1.12, "quadrupole_splitting_mm_per_s": 1.93, "Vzz_1e21_V_per_m2": 12.5, "asymmetry": 0, "Vzz_axis": "along c", "contact_hyperfine_field_T": null}}}, "ground_state": {"method": "r²SCAN", "program": "dft", "energy_above_hull_meV_per_atom": 66, "magnetic_order": "ferromagnetic", "kind_of_order_is_decided_in_this_method": false}, "notes_on_the_results": {"notes": ["The parameters are for atoms at rest. Velocities are for the γ ray of 73 keV. The splitting has the sign of eQVzz, for the ground level's tabulated quadrupole moment Q of +751 mb (Stone, IAEA, INDC(NDS)-0833, 2021).", "At Ir the calculation gives a contact hyperfine field of −2.6 T, counted as positive along the crystal's net spin moment.", "By Löwdin's projections in the DFT code, Ir's d orbitals hold 8.16 electrons, and dxy + dx²−y² − (dxz + dyz)/2 − dz² is −0.44, with z along the axis of Vzz. These counts move charge from anions to cations, so they compare only between sites with like neighbours, and to about 0.03 electron. A positive imbalance makes Vzz more positive, but uneven p orbitals, which aren't counted, often outweigh it.", "The isomer shift is against Ir metal, from the density at the nucleus by a straight line that is fitted to the measured shifts of 7 sites. So few sites make the known error itself unsure, and five of them are complex ions, which we calculated in salts of our own choice.", "The remaining notes are on the crystal's structure and ground state.", "The magnetic order is undecided, since the lowest states are too close to rank with confidence. DFT often gives a metal weak moments that the real one lacks, so this one's may not be real."]}, "run_times": {"this_property": ["r²SCAN single point with electric field gradients (4 atoms, 12,800 k-points, spin-polarised): 2.2 min on 16 vCPUs (Intel Xeon).", "r²SCAN single point with electric field gradients on a coarser k-mesh as a check (4 atoms, 5,324 k-points, spin-polarised): 3.1 min on 4 vCPUs (Intel Xeon).", "r²SCAN single point (4 atoms, 2,560 k-points, spin-polarised): 38 s on 16 vCPUs (AMD EPYC).", "Together these used 58 vCPU-minutes."]}}